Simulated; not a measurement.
{"formula": "Mg2Ga5Al", "space_group": "Pbam", "property": "relaxed structure and formation energy", "method": {"name": "r²SCAN", "program": "dft", "known_error": "On alloys and other crystals with few anions or none in our tests, it missed measured formation enthalpies by 0.05 eV per atom and volumes by 1.5% on average. Its competing phases and elements may have used any of our builds. Put on one zero, their energies agreed within 0.13 meV per atom in nine of ten, but about one magnetic run in fifty ended in another state."}, "notes": ["The hull is built from a list of measured and predicted phases of these elements, in the same method. Most of those were relaxed by a learned potential and then loosely by DFT, which in a few left the potential's cell as it was.", "The states at the Fermi level are averaged over about 0.1 eV.", "A label such as Ga1 counts that element's sites, in the structure's order.", "The formation energy is relative to hcp Mg, α-Ga and fcc Al.", "Our list of phases has no other structure of this formula, so none was compared."], "structure": {"cell": {"a": 5.783, "b": 11.65, "c": 4.19}, "sites": [["Mg", "4g", 0.2311, 0.1314, 0], ["Ga", "2b", 0, 0, 0.5], ["Ga", "4g", 0.232, 0.3826, 0], ["Ga", "4h", -0.0062, 0.2559, 0.5], ["Al", "2d", 0, 0.5, 0.5]], "relaxed_in": "r²SCAN", "before_relaxation": {"source": "a calculated one from the Alexandria database", "space_group": "Pbam", "cell": {"a": 5.698, "b": 12.014, "c": 4.328}, "sites": [["Mg", "4g", 0.2263, 0.1336, 0], ["Ga", "2b", 0, 0, 0.5], ["Ga", "4g", 0.2248, 0.385, 0], ["Ga", "4h", 0.0058, 0.2614, 0.5], ["Al", "2d", 0, 0.5, 0.5]]}}, "values": {"formation_energy_eV_per_atom": -0.036, "energy_above_hull_meV_per_atom": 84, "cohesive_energy_eV_per_atom": 2.69, "band_gap_eV": 0.0, "states_at_fermi_level_per_eV_per_atom": 0.33, "unenhanced_sommerfeld_coefficient_mJ_per_K2_per_mol_of_atoms": 0.77, "density_g_per_cm3": 4.99, "volume_Å3_per_atom": 17.64, "magnetic_order": "none", "dimensions_of_bonding": 3, "is_polar": false, "nearest_neighbours_Å": {"Ga–Al": 2.84, "Mg–Ga": 2.89}, "neighbours": {"Mg": "10 Ga at 2.89 to 2.93 Å and 2 Al at 3.02 Å [cuboctahedron]", "Ga1": "2 Al at 2.89 Å, 4 Mg at 2.92 Å and 6 Ga (4 at 2.94 and 2 at 2.98 Å) [cuboctahedron]", "Ga2": "2 Al at 2.84 Å, 4 Mg at 2.89 to 2.93 Å and 6 Ga (2 at 2.91, 2 at 2.94 and 2 at 3.05 Å) [cuboctahedron]", "Ga3": "1 Al at 2.84 Å, 4 Mg (2 at 2.89 and 2 at 2.90 Å) and 7 Ga at 2.89 to 3.05 Å [cuboctahedron]", "Al": "8 Ga (6 at 2.84 and 2 at 2.89 Å) and 4 Mg at 3.02 Å [cuboctahedron]"}, "lowest_mixture_of_other_formulas": [{"formula": "Mg2Ga5", "space_group": "I4/mmm", "share_of_atoms": 0.875, "formation_energy_eV_per_atom": -0.137, "structure_is_from": "the Materials Project"}, {"formula": "Al", "share_of_atoms": 0.125}], "energy_above_that_mixture_meV_per_atom": 84}, "notes_on_the_results": {"notes": ["DFT reaches this structure both by itself and after a learned potential has taken the relaxation's first steps. No distortion of lower symmetry was looked for, except any that an order of spins or orbitals brings, so the crystal may be unstable against one.", "No moments survive from a start with parallel spins."]}, "run_times": {"relaxation_and_ground_state": ["The learned potential PET-MAD, first guess at the structure, which DFT may not use (16 atoms): 15 s on 4 vCPUs (Intel Xeon).", "r²SCAN single point, 3 runs (16 atoms): from 11 s (126 k-points, light settings) to 20 s (32 k-points, spin-polarised) on 4 vCPUs (AMD EPYC), summing to 51 s.", "r²SCAN single point, 2 runs (16 atoms): 9 s (126 k-points, spin-polarised, light settings) and 11 s (288 k-points) on 16 vCPUs (AMD EPYC).", "r²SCAN relaxation, 4 runs (16 atoms): from 8 s (140 k-points, 2 steps) to 18 s (288 k-points, 5 steps) on 16 vCPUs (AMD EPYC), summing to 50 s.", "r²SCAN single point with band energies (16 atoms, 180 k-points, bands at 156 k-points): 16 s on 16 vCPUs (AMD EPYC).", "Together these used 27 vCPU-minutes."]}}